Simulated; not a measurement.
{"formula": "LaSnOSe2", "space_group": "P4/nmm", "property": "Mössbauer parameters", "of": {"nucleus": "119Sn"}, "method": {"name": "r²SCAN+rVV10", "program": "dft", "known_error": "In our tests its isomer shifts missed 27 measured ones by 0.12 mm/s on average, and its splittings were typically a quarter off, and too large for tin(II)."}, "notes": ["The parameters are for atoms at rest. Velocities are for the γ ray of 23.87 keV. The splitting has the sign of eQVzz, for the excited level's tabulated quadrupole moment Q of −132 mb (Stone, IAEA, INDC(NDS)-0833, 2021).", "The isomer shift is against CaSnO₃ or SnO₂, from the density at the nucleus by a straight line that is fitted to the measured shifts of 27 sites. How well it ranks similar crystals hasn't been tested.", "Spin–orbit coupling is left out, which can move the gradients at and beside Sn. In our tests it moved some heavy elements' by next to nothing, and Bi's in Bi₂Se₃ by over half."], "values": {"sites": {"Sn": {"isomer_shift_mm_per_s": 2.55, "quadrupole_splitting_mm_per_s": 1.25, "Vzz_1e21_V_per_m2": -15.0, "asymmetry": 0, "Vzz_axis": "along c (towards a neighbouring Se)"}}}, "structure": {"origin_choice": 2, "cell": {"a": 4.018, "c": 14.625}, "sites": [["La", "2c", 0.25, 0.25, 0.0859], ["Sn", "2c", 0.25, 0.25, 0.6323], ["O", "2a", 0.75, 0.25, 0], ["Se", "2c", 0.25, 0.25, 0.4012], ["Se", "2c", 0.25, 0.25, 0.8058]], "relaxed_in": "r²SCAN+rVV10", "starting_structure": "a calculated one from the Alexandria database"}, "ground_state": {"method": "r²SCAN+rVV10", "program": "dft", "energy_above_hull_meV_per_atom": 36, "magnetic_order": "none"}, "notes_on_the_results": {"notes": ["By Löwdin's projections, Sn's valence shell holds 1.57 s and 1.92 p electrons, of which the p orbital along the axis of Vzz holds 0.70 electrons, and the two across it 0.61 each on average. These counts move charge from anions to cations, so they compare only between sites with like neighbours, and to about 0.03 electron. In our tests an imbalance of under 0.2 electron followed the gradient poorly. In a few test crystals an s electron was worth about +3.6 mm/s of shift, and a p electron −0.4."]}, "run_times": {"this_property": ["r²SCAN+rVV10 single point with electric field gradients, 2 runs (10 atoms): 13 s (726 k-points) and 20 s (1,600 k-points) on 16 vCPUs (AMD EPYC).", "r²SCAN+rVV10 single point (10 atoms, 392 k-points): 35 s on 4 vCPUs (AMD EPYC).", "Together these used 11 vCPU-minutes."]}}